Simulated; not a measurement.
{"formula": "Nb5ZnB2", "space_group": "I4/mcm", "property": "relaxed structure and formation energy", "method": {"name": "r²SCAN", "program": "dft", "known_error": "On alloys and other crystals with few anions or none in our tests, it missed measured formation enthalpies by 0.05 eV per atom and volumes by 1.5% on average. Its competing phases and elements may have used any of our builds. Put on one zero, their energies agreed within 0.13 meV per atom in nine of ten, but about one magnetic run in fifty ended in another state."}, "notes": ["A learned potential took the relaxation's first steps, and DFT finished it. No distortion of lower symmetry was looked for, except any that an order of spins or orbitals brings, so the crystal may be unstable against one.", "The hull is built from a list of measured and predicted phases of these elements, in the same method. Most of those were relaxed by a learned potential and then loosely by DFT, which in a few left the potential's cell as it was.", "In our tests the cohesive energies of 22 transition metals missed by 0.4 eV per atom on average, and a compound carries its elements' errors in proportion.", "The states at the Fermi level are averaged over about 0.1 eV.", "A label such as Nb1 counts that element's sites, in the structure's order.", "The formation energy is relative to bcc Nb, hcp Zn and α-rhombohedral B.", "Our list of phases has no other structure of this formula, so none was compared."], "structure": {"cell": {"a": 6.27, "c": 11.735}, "sites": [["Nb", "4c", 0, 0, 0], ["Nb", "16l", 0.1722, 0.6722, 0.1339], ["Zn", "4a", 0, 0, 0.25], ["B", "8h", 0.3886, 0.8886, 0]], "relaxed_in": "r²SCAN", "before_relaxation": {"source": "a calculated one from the Alexandria database", "space_group": "I4/mcm", "cell": {"a": 6.303, "c": 11.806}, "sites": [["Nb", "4c", 0, 0, 0], ["Nb", "16l", 0.1714, 0.6714, 0.1341], ["Zn", "4a", 0, 0, 0.25], ["B", "8h", 0.3883, 0.8883, 0]]}}, "values": {"formation_energy_eV_per_atom": -0.412, "energy_above_hull_meV_per_atom": 81, "cohesive_energy_eV_per_atom": 6.16, "band_gap_eV": 0.0, "states_at_fermi_level_per_eV_per_atom": 0.57, "unenhanced_sommerfeld_coefficient_mJ_per_K2_per_mol_of_atoms": 1.35, "density_g_per_cm3": 7.94, "volume_Å3_per_atom": 14.42, "magnetic_order": "none", "dimensions_of_bonding": 3, "is_polar": false, "nearest_neighbours_Å": {"B–B": 1.97, "Nb–B": 2.4, "Nb–Zn": 2.69}, "neighbours": {"Nb1": "4 B at 2.54 Å, 8 Nb at 2.80 Å and 2 Zn at 2.93 Å", "Nb2": "3 B (2 at 2.40 and 1 at 2.48 Å), 2 Zn at 2.69 Å and 11 Nb at 2.80 to 3.48 Å", "Zn": "10 Nb (8 at 2.69 and 2 at 2.93 Å)", "B": "1 B at 1.97 Å and 8 Nb (4 at 2.40, 2 at 2.48 and 2 at 2.54 Å)"}, "lowest_mixture_of_other_formulas": [{"formula": "Nb3B2", "space_group": "P4/mbm", "share_of_atoms": 0.625, "formation_energy_eV_per_atom": -0.713, "structure_is_from": "the Materials Project"}, {"formula": "Nb6Zn7", "space_group": "R-3m", "share_of_atoms": 0.232, "formation_energy_eV_per_atom": -0.204, "structure_is_from": "the Materials Project"}, {"formula": "Nb", "share_of_atoms": 0.143}], "energy_above_that_mixture_meV_per_atom": 81}, "notes_on_the_results": {"notes": ["No lower state came from starting with parallel or opposed spins."]}, "run_times": {"relaxation_and_ground_state": ["The learned potential PET-MAD, first guess at the structure, which DFT may not use (16 atoms): 9 s on 4 vCPUs (AMD EPYC).", "r²SCAN single point, 8 runs (16 atoms): from 12 s (147 k-points, light settings) to 41 s (147 k-points, spin-polarised, light settings) on 4 vCPUs (Intel Xeon), summing to 3.7 min.", "r²SCAN single point, 3 runs (16 atoms, 147 k-points, spin-polarised, light settings): 7 to 9 s each on 16 vCPUs (AMD EPYC), summing to 24 s.", "r²SCAN relaxation (16 atoms, 200 k-points, 5 steps): 10 s on 16 vCPUs (Intel Xeon).", "r²SCAN single point with band energies (16 atoms, 200 k-points, bands at 112 k-points): 12 s on 16 vCPUs (AMD EPYC).", "Together these used 28 vCPU-minutes."]}}